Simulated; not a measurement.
{"film": "amorphous InGaZnO₄ (cooled at 270 K/ps)", "defect": "one added H", "method": "Plane-wave PAW DFT in VASP 6.6.1, with the potentials In_d, Ga_d_GW, Zn, O and H, at 450 eV, in a periodic amorphous cell of about 72 metal atoms, made self-consistent at the one k-point (¼, ¼, ¼). Each run begins with a rough one in PBEsol, which in a charged cell gives a BRMIX warning, as it starts from neutral atoms. Every run is a single point at a structure that r²SCAN relaxed in our DFT code, in a cell that a learned potential had quenched. A defect's structure is a minimum from a search about one site. It needn't be the lowest there, nor its charge the stable one. The cell has one defect for about 100 O, and a uniform background cancels any charge. Its O are matched to the perfect film's by the least movement, which also names any vacant site, and a distance from the defect is from the nearest of that site and its H. r²SCAN and LAK are meta-GGAs, and HSE06 is a screened hybrid. A hyperfine coupling, as ESR or ENDOR sees it, is between the cell's one unpaired electron and a nucleus, with the atoms at rest, scalar relativity and no spin–orbit coupling. It has an isotropic (Fermi contact) part and a dipolar one, and its principal values include both. The core's polarisation is included for O, and left out for the metals. The nuclear g-factors are 5.586 for ¹H, −0.758 for ¹⁷O, 1.231 for ¹¹⁵In, 1.344 for ⁶⁹Ga and 0.350 for ⁶⁷Zn, from PySCF's table. An atom's spin is that within its own sphere, so the atoms' spins add up to less than one, and H's small sphere holds only about 37% of a neutral H atom's. The spread is the share of the atoms over which the spin lies, by the participation ratio of their spins' sizes. The pattern's standard deviation is that in field of all the ESR lines together, resolved splittings included, from the couplings of all the cell's In, Ga and H, taken as those isotopes, over all directions, at a g of 2 and in a much greater field. It isn't one line's width, and where one nucleus gives most of it, ESR may see separate lines. In, Ga and Zn count as bonded to O within 2.65, 2.35 and 2.5 Å, and to H within 2.45, 2.2 and 2.25, and H to O within 1.3.", "film's_making": "The film is modelled by 8 cubic, periodic and stoichiometric cells of 168 atoms, with no surface and no hydrogen of their own. A learned potential cooled each from a melt, at 270 K/ps from 1,900 to 700 K, at no pressure. r²SCAN relaxed the cells to zero pressure, though a cube keeps a shear stress of about 1 GPa, and aged them: it put a vacancy (neutral, and +2) or a proton at each O, or a hydride beside each metal atom, relaxed, undid that and relaxed again, and kept any form that was over 0.04 eV lower with no O–O or metal–metal bond. A wider search can still find lower ones. A sputtered or ALD film isn't made so, and its structure may differ.", "known_errors": "Such a form is almost never the stable one, and many sites have none. Of about 2,100, 99% lay over the mean of the two neighbouring charges in HSE06, and a neutral H atom by 1.7 to 3.2 eV. In eight small radicals in r²SCAN, each element's largest principal values were on average within 3% of those of PySCF with all electrons. In another, whose spin lies in a p orbital of O, r²SCAN's isotropic part there was 50% too large, and HSE06's 4%. At a Zn with spin in its d shell, the core's term that is left out can exceed the isotropic coupling. In six defects' cells in r²SCAN, four k-points moved the largest isotropic coupling by at most 3%, though in three the gap closed, so a larger cell, which wasn't tried, might not hold the electron so. LAK's and HSE06's values are at r²SCAN's structure, and would differ at their own. No second code has repeated a film.", "lab_check": "Against the largest principal values at ten nuclei, of interstitial Zn in ZnSe, H in CaF₂, muonium in MgO and the radicals ZnH, GaO and InO, HSE06's median miss was 5%, with eight within 30%, which passes our bars of 15% and three quarters. r²SCAN's was 5%, and LAK's 6%. But the only Ga and In among them, in GaO and InO, were 46 and 68% too small in HSE06, 30 and 44% in r²SCAN, and 10 and 12% in LAK. We found no measured coupling of a vacancy, or in a film.", "series": "Hyperfine couplings: added H atoms in amorphous InGaZnO₄ (cooled at 270 K/ps)", "cell": {"name": "cell 2, site 133", "atoms_with_no_defect": "In24 Ga24 Zn24 O96", "side_Å": 13.05, "film's_density_g/cm³": 5.75}, "charge": "0", "hydrogen_is": "H on metal", "electrons": "one fewer than O²⁻, OH⁻, H⁻ and H₂ need, as with a neutral H atom or a hole on O", "spin's_spread": {"r²SCAN": 0.048, "LAK": 0.048, "HSE06": 0.037}, "atom_with_the_most_spin_in_its_sphere": {"r²SCAN": "O 166", "LAK": "O 166", "HSE06": "O 166"}, "nuclei,_which_are_any_H_and_the_atoms_with_the_most_spin_or_contact_density": [{"nucleus": "¹H of atom 168", "neighbours_(and_how_many_O_each_metal_has)": "Zn at 1.68 Å (4 O), Zn at 1.70 Å (4 O); nearest O at 2.40 and 2.42 Å", "spin_in_s,_p_and_d": {"r²SCAN": "0.135 0.000 0.000", "LAK": "0.133 0.000 0.000", "HSE06": "0.166 0.000 0.000"}, "isotropic_coupling_MHz": {"HSE06": 637}, "principal_values_MHz": {"HSE06": [636, 636, 638]}}, {"nucleus": "¹⁷O of atom 166", "neighbours_(and_how_many_O_each_metal_has)": "Zn at 1.93 Å (4 O), Zn at 2.02 Å (4 O), Zn at 2.02 Å (4 O), Zn at 2.18 Å (5 O)", "from_the_defect_Å": 2.42, "in_the_perfect_film": "Zn at 1.91 Å (4 O), Zn at 1.92 Å (4 O), Zn at 1.97 Å (4 O), Zn at 2.08 Å (4 O)", "moved_from_there_Å": 0.32, "spin_in_s,_p_and_d": {"r²SCAN": "0.008 0.211 0.000", "LAK": "0.008 0.220 0.000", "HSE06": "0.009 0.249 0.000"}, "isotropic_coupling_MHz": {"HSE06": -52}, "principal_values_MHz": {"HSE06": [-5, -6, -145]}}, {"nucleus": "¹⁷O of atom 115", "neighbours_(and_how_many_O_each_metal_has)": "Ga at 1.86 Å (4 O), Zn at 2.06 Å (5 O), Zn at 2.13 Å (4 O), Zn at 2.15 Å (4 O)", "from_the_defect_Å": 2.4, "in_the_perfect_film": "Ga at 1.84 Å (4 O), Zn at 1.95 Å (4 O), Zn at 1.97 Å (4 O)", "moved_from_there_Å": 0.16, "spin_in_s,_p_and_d": {"r²SCAN": "0.004 0.077 0.000", "LAK": "0.004 0.079 0.000", "HSE06": "0.005 0.075 0.000"}, "isotropic_coupling_MHz": {"HSE06": -36.2}, "principal_values_MHz": {"HSE06": [-21.9, -22.0, -64.8]}}, {"nucleus": "⁶⁷Zn of atom 56", "neighbours": "O at 1.86, 2.02, 2.11 and 2.18 Å; H at 1.68 Å; nearest metal Zn at 2.71 Å", "from_the_defect_Å": 1.68, "in_the_perfect_film": "O at 1.89, 1.92, 2.03 and 2.14 Å; nearest metal Zn at 2.71 Å", "moved_from_there_Å": 0.36, "spin_in_s,_p_and_d": {"r²SCAN": "-0.001 -0.005 0.079", "LAK": "-0.001 -0.007 0.083", "HSE06": "-0.003 -0.005 0.072"}, "isotropic_coupling_MHz": {"HSE06": -14.4}, "principal_values_MHz": {"HSE06": [0.8, -14.4, -29.7]}}, {"nucleus": "⁶⁷Zn of atom 61", "neighbours": "O at 1.88, 2.02, 2.04 and 2.13 Å; H at 1.70 Å; nearest metal Zn at 2.71 Å", "from_the_defect_Å": 1.7, "in_the_perfect_film": "O at 1.89, 1.97, 1.97 and 1.99 Å; nearest metal Zn at 3.10 Å", "moved_from_there_Å": 0.16, "spin_in_s,_p_and_d": {"r²SCAN": "-0.005 -0.003 0.072", "LAK": "-0.005 -0.005 0.076", "HSE06": "-0.006 -0.002 0.064"}, "isotropic_coupling_MHz": {"HSE06": -28.3}, "principal_values_MHz": {"HSE06": [-15.0, -27.2, -42.6]}}, {"nucleus": "⁶⁷Zn of atom 58", "neighbours": "O at 1.94, 1.95, 2.05, 2.18 and 2.36 Å; nearest metal Zn at 2.74 Å", "from_the_defect_Å": 4.52, "in_the_perfect_film": "O at 1.94, 1.97, 2.00 and 2.08 Å; nearest metal Zn at 2.91 Å", "moved_from_there_Å": 0.56, "spin_in_s,_p_and_d": {"r²SCAN": "-0.003 0.003 0.017", "LAK": "-0.003 0.004 0.017", "HSE06": "-0.003 0.004 0.012"}, "isotropic_coupling_MHz": {"HSE06": -13.4}, "principal_values_MHz": {"HSE06": [-9.3, -14.0, -16.9]}}, {"nucleus": "¹¹⁵In of atom 15", "neighbours": "O at 2.06, 2.08, 2.14, 2.19 and 2.23 Å; nearest metal Zn at 3.06 Å", "from_the_defect_Å": 5.03, "in_the_perfect_film": "O at 2.08, 2.09, 2.14, 2.18, 2.25 and 2.62 Å; nearest metal Zn at 3.07 Å", "moved_from_there_Å": 0.1, "spin_in_s,_p_and_d": {"r²SCAN": "-0.001 0.000 0.001", "LAK": "-0.001 0.000 0.001", "HSE06": "-0.001 0.000 0.000"}, "isotropic_coupling_MHz": {"HSE06": -17.7}, "principal_values_MHz": {"HSE06": [-16.9, -17.9, -18.2]}}], "ESR_pattern's_standard_deviation_mT": {"whole": {"r²SCAN": 9.9, "LAK": 9.7, "HSE06": 11.8}, "without_the_nucleus_that_adds_most": {"r²SCAN": 3.1, "LAK": 3.2, "HSE06": 3.1}}, "run_times": ["r²SCAN single point with spin, and hyperfine couplings, in VASP (169 atoms): 2,611 s on 16 vCPUs (AMD EPYC).", "LAK single point with spin, and hyperfine couplings, in VASP (169 atoms): 1,514 s on 16 vCPUs (Intel Xeon).", "HSE06 single point with spin, and hyperfine couplings, in VASP (169 atoms): 3,792 s on 32 vCPUs (AMD EPYC)."]}